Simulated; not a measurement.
{"formula": "Rb3CuO2", "space_group": "P2_1/c", "property": "dielectric response", "method": {"name": "r²SCAN perturbation theory, at 0 K", "program": "dft", "known_error": "In our tests against measurements, in r²SCAN, electronic permittivities under 5, in transition metals' compounds, were typically 10% off (4 crystals), and static ones under 20 were 4% off (85, mostly measured at room temperature)."}, "notes": ["Our six compounds of Cu had electronic permittivities 15 to 38% too high.", "The indices and the reflectance, at normal incidence, hold well below the gap and above the vibrations, and the polarisability is by Clausius and Mossotti's relation. A single permittivity is a mean over directions, and the single index and the reflectance follow from the mean electronic permittivity. The principal indices are listed lowest first, and the birefringence is their spread.", "Tensors have x along a and y in the plane of a and b, and a Born tensor is that of the atom at its site's listed position, with a row for each direction of the field. An element's sites are numbered in the structure's order.", "The listed frequencies are harmonic, at Γ and transverse, with each degenerate set given once. Stability away from Γ wasn't calculated.", "The remaining notes are on the crystal's structure and ground state.", "r²SCAN puts Cu's and Ag's filled d levels too high, so such a compound's gap is typically 0.8 to 1.5 eV too narrow, and can close."], "values": {"static_permittivity": 8.07, "electronic_permittivity": 3.2, "ionic_permittivity": 4.87, "refractive_index": 1.79, "principal_refractive_indices": [1.777, 1.794, 1.796], "birefringence": 0.02, "reflectance_below_the_gap": 0.08, "electronic_polarisability_Å3_per_formula_unit": 14.3, "static_permittivity_tensor": [[8.32, 0, -0.14], [0, 7.94, 0], [-0.14, 0, 7.96]], "electronic_permittivity_tensor": [[3.21, 0, 0.02], [0, 3.23, 0], [0.02, 0, 3.17]], "born_charges_e": [{"site": "Rb1", "mean": 1.15, "tensor": [[1.19, -0.02, -0.13], [-0.11, 1.09, -0.04], [-0.05, -0.08, 1.17]]}, {"site": "Rb2", "mean": 1.16, "tensor": [[1.05, 0.05, 0.09], [-0.02, 1.21, 0.03], [0.01, 0.09, 1.23]]}, {"site": "Rb3", "mean": 1.15, "tensor": [[1.18, 0.04, 0.04], [-0.01, 1.18, -0.02], [0.05, -0.02, 1.08]]}, {"site": "Cu", "mean": 0.01, "tensor": [[0.49, -1.15, 0.45], [-1.25, 0.24, -0.46], [0.45, -0.43, -0.69]]}, {"site": "O1", "mean": -1.72, "tensor": [[-1.84, 0.62, -0.19], [0.6, -1.92, 0.19], [-0.18, 0.21, -1.4]]}, {"site": "O2", "mean": -1.75, "tensor": [[-2.06, 0.55, -0.26], [0.63, -1.8, 0.21], [-0.27, 0.19, -1.39]]}], "infrared_active_frequencies_cm-1": [39, 49, 51, 57, 59, 64, 70, 75, 82, 83, 87, 95, 99, 106, 107, 114, 115, 117, 119, 129, 132, 142, 154, 162, 217, 234, 237, 248, 251, 584, 600, 619, 619], "permittivity_that_each_adds": [0.12, 0.05, 0.14, 0.0, 0.03, 0.13, 0.0, 0.06, 0.0, 0.04, 0.15, 0.02, 0.02, 0.24, 0.11, 0.91, 0.29, 0.94, 0.01, 0.66, 0.06, 0.09, 0.01, 0.0, 0.09, 0.21, 0.08, 0.12, 0.08, 0.0, 0.0, 0.1, 0.13], "other_optical_frequencies_cm-1": [47, 53, 53, 60, 63, 64, 67, 71, 75, 75, 76, 87, 89, 93, 98, 99, 106, 112, 118, 119, 125, 134, 136, 137, 157, 171, 186, 192, 226, 241, 244, 271, 585, 586, 613, 632], "highest_polar_longitudinal_frequency_cm-1": 658}, "structure": {"cell": {"a": 6.723, "b": 9.668, "c": 9.404, "beta": 111.98}, "sites": [["Rb", "4e", 0.2368, 0.0228, 0.3749], ["Rb", "4e", 0.2542, 0.0338, 0.9954], ["Rb", "4e", 0.2579, 0.7084, 0.1872], ["Cu", "4e", 0.2093, 0.1796, 0.673], ["O", "4e", 0.0079, 0.699, 0.3786], ["O", "4e", 0.4311, 0.0619, 0.7224]], "relaxed_in": "r²SCAN", "starting_structure": "a measured one from the Crystallography Open Database"}, "ground_state": {"method": "r²SCAN", "program": "dft", "energy_above_hull_meV_per_atom": 0, "magnetic_order": "none"}, "notes_on_the_results": {"notes": ["Of the 4.87 that the ions add to the mean permittivity, 0.94 comes from the vibration at 117 cm⁻¹ (kinetic energy 37% Rb, 33% Cu and 30% O), 0.91 from that at 114 cm⁻¹ (47% Cu, 38% Rb and 14% O) and 0.66 from that at 129 cm⁻¹ (38% Cu, 37% Rb and 25% O). The lowest vibration that adds 0.1 or more is at 39 cm⁻¹ (88% Rb), and adds 0.12. The polar vibrations' mean frequency, weighted by what each adds and taken over inverse squares, is 101 cm⁻¹.", "The lowest optical vibration's kinetic energy is 88% Rb, and the highest one's 70% O and 30% Cu.", "The structure's symmetry forbids piezoelectricity."]}, "run_times": {"this_property": ["r²SCAN DFPT Γ-point phonons, permittivity and Born charges with their ground state (24 atoms, 24 k-points, further k-points of its own for the field's response): 2.9 min on 16 vCPUs (Intel Xeon)."]}}